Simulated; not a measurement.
{"formula": "LiTi2O4", "space_group": "Fd-3m", "property": "relaxed structure and ground state", "method": {"name": "HSEsol", "program": "dft", "in_general": "The crystal is relaxed with density functional theory in a plane-wave PAW code, using HSEsol, a hybrid of PBEsol with a quarter of exact exchange at short range, with spin. DFT starts from a learned potential's guess (PET-MAD or PET-OMat) where that lies near the starting structure, and from the starting structure too where the guess goes far. A few collinear magnetic orders are tried wherever a moment survives, and the relaxation keeps the starting symmetry unless such an order lowers it. All this is at 0 K, for perfectly ordered crystals, without zero-point energy, spin–orbit coupling, a Hubbard U or long-range dispersion forces. Here r²SCAN relaxes each crystal first and searches its magnetic orders. HSEsol then relaxes it again on a coarser k-mesh, and its energy is corrected to the usual mesh by the change that r²SCAN shows between the two. In HSE06, where we tested it, that leaves an error of about 2 meV per atom in an insulator, and up to 20 in a metal. Where both functionals give a crystal no moments and a gap of over 0.15 eV, and r²SCAN shows that the coarser mesh displaces its structure, that is corrected in the same way.", "caveats": ["HSEsol keeps HSE06's screening length, which HSE06's authors chose partly by its agreement with 13 solids' measured band gaps, and this crystal may have been among them."]}, "caution": "Some of these results are doubtful; see the notes after them.", "values": {"volume_Å3_per_atom": 10.4, "density_g_per_cm3": 3.8, "formation_energy_eV_per_atom": -3.053, "band_gap_eV": 0.26, "least_direct_gap_eV": 0.37, "magnetic_order": "ferromagnetic", "net_spin_moment_μB_per_formula_unit": 1.0, "largest_atomic_spin_moment_μB": 0.56}, "structure": {"origin_choice": 2, "cell": {"a": 8.351}, "sites": [["Li", "8a", 0.125, 0.125, 0.125], ["Ti", "16d", 0.5, 0.5, 0.5], ["O", "32e", 0.2631, 0.2631, 0.2631]], "relaxed_in": "HSEsol", "starting_structure": "a measured one from the Crystallography Open Database", "before_relaxation": {"space_group": "Fd-3m", "origin_choice": 2, "cell": {"a": 8.391}, "sites": [["Li", "8a", 0.125, 0.125, 0.125], ["Ti", "16d", 0.5, 0.5, 0.5], ["O", "32e", 0.265, 0.265, 0.265]]}}, "measured": ["Measured at an unlisted temperature: a = 8.391 Å (Deschanvres et al., Materials Research Bulletin, 1971; COD 1001100). The relaxed volume is 1.4% smaller. In the measured cell, the relaxed fractional coordinates put every atom within 0.03 Å of its measured place."], "notes_on_the_results": {"notes": ["Relaxed LiTi₂O₄: space group Fd-3m, 14 atoms in the primitive cell, 10.40 Å³ per atom, 3.80 g/cm³", "Neighbours: Li has 4 O at 2.00 Å [LiO₄ tetrahedron]. Ti has 6 O at 1.98 Å [TiO₆ octahedron, angles 84 to 96°]. O has 3 Ti at 1.98 Å and 1 Li at 2.00 Å. The shortest Ti–Ti distance is 2.95 Å, Li–Ti 3.46 Å and Li–Li 3.62 Å.", "Formation energy: −3.053 eV per atom, from bcc Li (space group Im-3m), ω-Ti (space group P6/mmm, ferrimagnetic in the lowest state that our search found in HSEsol, unlike the real metal; HSEsol puts this form 27 meV per atom lower than hcp Ti) and O₂ molecules.", "Magnetism: ferromagnetic, with a net moment of 1.00 μB per formula unit (μ₀M = 0.160 T). The moments within atomic spheres, whose radii are about 0.4 of each atom's shortest bond and so grow with it, are Ti 0.55 and 0.13 μB. This order is the lowest that a search in r²SCAN found from six collinear starts. HSEsol didn't give both parallel and opposed spins in states that can be compared, so no energy between orders is given. In r²SCAN itself, the best order with opposed spins lies 4.0 meV per Ti above parallel spins.", "This state strains the crystal by up to 0.8% and shifts atoms by up to 0.06 Å, which is averaged out in the structure above. Before that averaging, 1/4 of Ti has 6 O (4 at 2.00 and 2 at 2.04 Å), half has 6 O (2 at 1.94, 2 at 1.96 and 2 at 1.97 Å) and 1/4 has 6 O at 2.01 Å.", "HSEsol began from r²SCAN's result, and ran on a coarser k-mesh. r²SCAN makes this crystal a metal, unlike HSEsol, so it can't correct the energy for that mesh, which may leave it off by a few meV per atom.", "r²SCAN had relaxed the crystal to 10.54 Å³ per atom.", "The first relaxation, in r²SCAN, ended with no gap, so HSEsol was also started from the starting structure. That start ended within 4 meV per atom of the first, which is too near to rank them on these k-meshes. The first one's result is given.", "Band gap (HSEsol): 0.26 eV, from the top of the valence bands at a point near k = (0.88, 0.31, 0.19) in the majority spin to the bottom of the conduction bands at Γ in the other. The least direct gap within one spin is 0.37 eV, at L. Here k is in the reciprocal axes of the conventional cell. On this structure r²SCAN has no gap."]}, "run_times": {"this_calculation": ["r²SCAN single point, 29 runs: from 3 s (14 atoms, 5×5×5 k-mesh, light settings) to 32 s (28 atoms, 64 k-points, spin-polarised, light settings) on 4 vCPUs, summing to 5.3 min.", "r²SCAN single point, 8 runs (spin-polarised): from 8 s (28 atoms, 54 k-points) to 28 s (28 atoms, 288 k-points) on 16 vCPUs (AMD EPYC), summing to 2.1 min.", "r²SCAN relaxation (14 atoms, 7×7×7 k-mesh, spin-polarised, 5 steps): 8 s on 16 vCPUs (AMD EPYC).", "r²SCAN+U single point, 3 runs (14 atoms, 4×4×4 k-mesh, spin-polarised): 7 to 10 s each on 4 vCPUs, summing to 27 s.", "r²SCAN+U search for the lowest filling of the orbitals, 4 runs (spin-polarised, light settings): from 5 s to 2.8 min (both of those: 14 atoms, 16 k-points) on 4 vCPUs, summing to 4.7 min.", "r²SCAN+U single point, 23 runs: from 4 s (14 atoms, 5×5×5 k-mesh, light settings) to 25 s (28 atoms, 36 k-points, spin-polarised, light settings) on 4 vCPUs, summing to 5.2 min.", "r²SCAN+U single point, 10 runs (spin-polarised): from 8 s (14 atoms, 432 k-points) to 41 s (28 atoms, 216 k-points) on 16 vCPUs (AMD EPYC), summing to 2.9 min.", "HSEsol single point, 16 runs: from 14 s (14 atoms, 108 k-points) to 30 min (28 atoms, 54 k-points, spin-polarised) on 16 vCPUs, summing to 2.6 h.", "PBEsol+U single point, 9 runs (spin-polarised): from 2 s (14 atoms, 16 k-points) to 2.0 min (28 atoms, 8 k-points) on 4 vCPUs, summing to 4.0 min.", "PBEsol+U search for the lowest filling of the orbitals, 5 runs (spin-polarised, light settings): from 38 s (14 atoms, 16 k-points) to 12 min (28 atoms, 8 k-points) on 4 vCPUs, summing to 22 min.", "PBEsol+U single point, 7 runs (spin-polarised): from 4 s to 7 s (both of those: 14 atoms, 16 k-points) on 4 vCPUs, summing to 40 s.", "HSEsol relaxation, 5 runs: from 51 s (14 atoms, 108 k-points, 4 steps) to 65 min (28 atoms, 54 k-points, spin-polarised, 8 steps) on 16 vCPUs, summing to 1.9 h.", "r²SCAN single point with band energies (14 atoms, 576 k-points, bands at 400 k-points, spin-polarised): 22 s on 16 vCPUs (AMD EPYC).", "HSEsol single point with band energies, 6 runs (14 atoms, 5×5×5 k-mesh, spin-polarised): from 3.5 min (bands at 8 k-points) to 40 min (bands at 15 k-points) on 16 vCPUs (AMD EPYC), summing to 74 min.", "Together these used 97 vCPU-hours."]}}